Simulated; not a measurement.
{"formula": "C12H8MnN2Se3Sn", "space_group": "P-1", "property": "band gap and magnetic moments under pressure", "method": {"name": "r²SCAN+rVV10, from cells of slightly less and more volume with the shape and atoms relaxed, at 0 K", "program": "dft", "known_error": "In our tests of r²SCAN on nine mostly stiff crystals without moments, the gap's dE/d ln V was on average 1.0 eV from the measured one and its dE/dP 7 meV per GPa, though a soft crystal's error per GPa can be many times that, and those tests say nothing of a magnet's slopes."}, "notes": ["Its molecules, chains or layers are only weakly bound to one another, so the modulus, and any slope per GPa, is rough.", "The slopes leave out spin–orbit coupling, which can change them.", "The remaining notes are on the crystal's structure and ground state.", "Without a U, the gap in r²SCAN+rVV10 of a compound with moments on an open d shell can be several times too narrow.", "r²SCAN+rVV10 can choose the wrong magnetic order, or give one to a crystal that really has none."], "caution": "Some of these results are doubtful; see the notes after them.", "structure": {"cell": {"a": 9.719, "b": 10.041, "c": 10.085, "alpha": 117.22, "beta": 112, "gamma": 96.56}, "sites": [["N", "2i", 0.0287, 0.1584, 0.4112], ["N", "2i", 0.1837, 0.3298, 0.7548], ["H", "2i", 0.0892, 0.1276, 0.9953], ["H", "2i", 0.1106, 0.7818, 0.1479], ["H", "2i", 0.1325, 0.8823, 0.8168], ["H", "2i", 0.2277, 0.5197, 0.9843], ["H", "2i", 0.3209, 0.8325, 0.4197], ["H", "2i", 0.4349, 0.4569, 0.1587], ["H", "2i", 0.4633, 0.9894, 0.7345], ["H", "2i", 0.5038, 0.2197, 1.0116], ["Mn", "2i", 0.0156, 0.3878, 0.5866], ["Sn", "2i", 0.3174, 0.5206, 0.458], ["C", "2i", 0.0216, 0.0621, 0.8576], ["C", "2i", 0.0472, 0.9255, 0.7581], ["C", "2i", 0.0888, 0.8879, 0.2218], ["C", "2i", 0.1369, 0.1092, 0.4905], ["C", "2i", 0.1729, 0.9746, 0.4005], ["C", "2i", 0.2198, 0.2008, 0.6728], ["C", "2i", 0.2601, 0.4171, 0.9235], ["C", "2i", 0.2934, 0.9342, 0.4923], ["C", "2i", 0.3363, 0.1558, 0.76], ["C", "2i", 0.372, 0.0212, 0.6655], ["C", "2i", 0.3757, 0.3806, 0.0208], ["C", "2i", 0.4136, 0.2496, 0.939], ["Se", "2i", 0.0949, 0.4828, 0.2047], ["Se", "2i", 0.2272, 0.6357, 0.6779], ["Se", "2i", 0.4107, 0.2844, 0.4298]], "relaxed_in": "r²SCAN+rVV10", "starting_structure": "a measured one from the Crystallography Open Database"}, "values": {"gap_slope_with_pressure_meV_per_GPa": -92.3, "gap_slope_with_log_volume_eV": 1.04, "least_direct_gap_slope_with_log_volume_eV": 0.96, "log_moment_slope_with_log_volume": 0.03, "hydrostatic_bulk_modulus_GPa": 11.3}, "ground_state": {"method": "r²SCAN+rVV10", "program": "dft", "energy_above_hull_meV_per_atom": 157, "band_gap_eV": 1.26, "band_gap_with_spin_orbit_eV": 1.26, "magnetic_order": "antiferromagnetic"}, "notes_on_the_results": {"notes": ["With 2% less and more volume (steps of 0.02 in ln V), and the shape and atoms relaxed, in the same magnetic order, the pressure changes by +0.24 and −0.21 GPa, which is a bulk modulus of 11.3 GPa. Each 1% of volume changes a by 0.24%, b by 0.38% and c by 0.64%, and the angles too.", "The r²SCAN+rVV10 gap changes by −21 meV when squeezed and by +20 meV when stretched, so dE/d ln V is 1.04 eV and dE/dP is −92.3 meV per GPa.", "The least direct gap changes by −20 meV when squeezed and by +19 meV when stretched, so its dE/d ln V is 0.96 eV and its dE/dP is −84.8 meV per GPa.", "The integral of the spin density's size, which is 0.18 μB per atom, changes by −0.06% when squeezed and by +0.06% when stretched, so d ln m/d ln V is 0.03.", "A slope of under 1 eV in the volume is within the method's error, so even its sign is unsure."]}, "run_times": {"this_property": ["r²SCAN+rVV10 relaxation in a fixed cell, 11 runs (54 atoms, 4×4×4 k-mesh, spin-polarised): from 2.6 min (1 step) to 16 min (8 steps) on 16 vCPUs, summing to 1.8 h.", "r²SCAN+rVV10 single point with band energies, 3 runs (54 atoms, 4×4×4 k-mesh, bands at 70 k-points, spin-polarised): 3.1 to 4.9 min each on 16 vCPUs (Intel Xeon), summing to 11 min.", "Together these used 32 vCPU-hours."]}}